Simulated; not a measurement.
{"material": "amorphous SiO₂/largely crystalline HfO₂ with an oxide layer of 50% Ga and 50% Mo", "family": "dipole layers between amorphous silica and largely crystalline hafnia", "design": {"dopant": "Ga", "codopant": "Mo", "share": 50}, "added_cations_1e14_per_cm2": {"Ga": 3.63, "Mo": 3.63}, "method": "Learned potentials made this structure. NEP89 quenched the two films, and PET-MAD relaxed them, and then, with every mass set to 25 u, melted the middle of the stack at 5000 K, held it at 3200 K for 4.5 ps, cooled it to 1400 K in 9 ps and then to 100 K, and relaxed it. r²SCAN at 500 eV (PAW, Γ point, dipole correction) then relaxed it for up to 12 steps, towards 0.12 eV/Å. Atoms tagged 0 stayed where the potentials put them, and those tagged 2 moved as one body. The undoped stacks' and crystalline oxides' values were calculated beforehand in the DFT code, with the same PAW files. A threshold shift is the vacuum step of a blank, which is the same stack with a layer of HfO₂, less this stack's.", "check_against_measurements": "This method missed its check: for six elements, differences between mean shifts were 0.32 V off, where 0.25 was allowed and predicting no change gives 0.44. That supports a large change's direction, and not its size. The other quantities are unchecked. No measured shift was compared for Ga. No measured shift was compared for Mo.", "limits": "There is no silicon channel, gate metal or fixed charge, and the layer was put at the interface by hand. The potentials have no explicit long-range electrostatics. PET-MAD's energies favour large dipoles more than r²SCAN's do, so it probably exaggerates differences between layers. The slab's free faces can set its gap. The melt's height is fixed by an assumed volume for each oxide, which the added thickness mostly repeats.", "note": "This is one small glass. Its step scatters from glass to glass by 0.6 to 1.2 V, depending on the layer, so only the mean of many is a prediction. A state's shares are as the DFT code divides it among the atoms, and another division would give other shares.", "zero_of_the_shifts": "The blank only adds HfO₂ to HfO₂, which should shift nothing, yet its vacuum step lies 0.26 ± 0.05 V from that of the stack with no layer, for an unknown cause. So the zero of these shifts is unsure by about that much, and those from the blank were mostly more negative than the measured ones.", "threshold_shift_of_all_cells_V": {"mean": -0.004, "standard_error": 0.075, "cells": 128, "mean_from_the_stack_with_no_layer": 0.261}, "r2SCAN": {"vacuum_step_hafnia_less_silica_eV": -1.118, "slab_gap_eV": 2.221, "highest_filled_state_shares": {"Si": 0.01, "O": 0.96, "Hf": 0.02, "Ga": 0.01, "Mo": 0.0}, "lowest_empty_state_shares": {"Si": 0.01, "O": 0.37, "Hf": 0.01, "Ga": 0.02, "Mo": 0.58}, "threshold_shift_V": -0.666, "largest_force_left_eV_per_angstrom": 0.186, "dopants": {"Ga": {"effective_coordination_number": 3.82, "oxygen_bond_angstrom": 1.836, "share_of_its_oxygens_on_Si": 0.5, "share_of_its_oxygens_on_Hf": 0.21}, "Mo": {"effective_coordination_number": 3.94, "oxygen_bond_angstrom": 1.774, "share_of_its_oxygens_on_Si": 0.35, "share_of_its_oxygens_on_Hf": 0.24}}, "Si_O_Si_bridges": 41, "oxygens_on_one_Si": 14, "O_O_bonds": 0}, "structure_from_the_learned_potentials": {"cell_angstrom": [10.5, 10.5, 30.0], "elements": "Si Si Si O O Si O Si O O O O O Si O Si O Si O O O Si O O Si O O O O O Si Si Si O Si Si O Si O O O O Si O Si O O O O O Si Si O O O Si Si O O O Si O O Si O O O O O O O O O O Hf O Hf Hf Hf O O Hf O O O O O O Hf Hf O Hf Hf O O Hf Hf O O Hf Hf Hf O O O Hf O Hf O Hf Hf O O O O O Hf O O Hf O O O O O O O O O O Hf O O O O O Hf O O Hf O O O Hf O O O O O O Ga O Mo Ga Ga O O O Mo O O O O Mo Ga O Mo O O O", "tags": "01111111100001010101110111110010001100111110011111000000000100001001011121112222112112211221212212122121211122121112112211112121121122212122222111111111111111111111111111", "positions_angstrom": [[6.223, 4.49, 6.662], [5.805, 4.394, 9.674], [8.193, 2.873, 10.557], [2.852, 1.888, 11.764], [0.846, 6.032, 14.328], [1.335, 5.527, 10.937], [0.998, 4.955, 9.454], [7.909, 5.314, 15.382], [0.07, 5.356, 11.938], [4.187, 0.811, 6.011], [7.568, 8.087, 6.113], [6.368, 3.982, 8.19], [7.666, 4.291, 5.914], [8.85, 8.833, 13.441], [9.73, 7.758, 7.594], [5.363, 9.939, 11.419], [4.166, 2.169, 8.205], [4.73, 0.312, 15.952], [9.373, 4.705, 7.848], [8.01, 2.361, 12.09], [3.515, 7.815, 9.258], [2.822, 0.271, 12.264], [4.89, 8.663, 6.466], [6.509, 4.441, 14.954], [10.101, 6.051, 13.322], [5.31, 5.926, 9.824], [8.827, 5.288, 14.024], [5.77, 9.739, 15.427], [3.679, 10.112, 8.304], [10.27, 10.38, 7.321], [7.434, 0.114, 9.478], [9.988, 9.17, 8.335], [6.169, 7.696, 6.922], [6.127, 0.39, 8.486], [5.109, 7.519, 9.599], [3.562, 3.328, 11.535], [9.416, 6.224, 5.564], [9.2, 7.764, 6.059], [9.661, 3.39, 10.185], [2.554, 4.593, 11.525], [0.99, 4.676, 17.153], [9.677, 7.571, 12.902], [2.142, 8.461, 9.999], [8.571, 9.499, 9.012], [10.389, 3.931, 8.861], [5.265, 8.385, 10.962], [8.052, 1.604, 9.574], [7.128, 4.08, 10.543], [1.632, 7.123, 10.802], [9.808, 3.365, 18.74], [9.216, 4.729, 6.218], [3.746, 9.859, 6.684], [6.428, 7.874, 8.545], [5.076, 3.48, 6.056], [2.205, 9.547, 6.144], [0.645, 10.102, 5.988], [0.906, 2.618, 6.319], [0.977, 9.071, 8.955], [0.717, 1.18, 5.516], [4.594, 3.492, 10.292], [3.995, 2.358, 6.585], [5.842, 6.102, 6.623], [2.51, 2.918, 6.193], [4.596, 0.791, 8.967], [4.605, 0.612, 10.523], [0.59, 2.769, 7.939], [10.373, 3.712, 5.642], [2.391, 9.679, 11.083], [10.183, 8.895, 5.293], [6.323, 3.465, 18.972], [6.916, 10.27, 11.011], [4.642, 3.491, 12.813], [9.821, 4.628, 22.885], [3.175, 0.093, 15.67], [8.076, 4.692, 19.283], [9.847, 0.746, 19.098], [1.072, 0.493, 23.178], [6.321, 8.402, 24.275], [2.817, 3.155, 24.277], [6.321, 9.876, 22.885], [4.631, 3.252, 20.838], [9.855, 2.153, 20.559], [6.32, 1.903, 22.692], [1.048, 0.773, 21.05], [9.82, 5.887, 19.142], [4.569, 1.859, 24.65], [1.071, 1.864, 24.65], [4.472, 0.757, 20.949], [6.321, 2.078, 20.543], [9.821, 3.157, 24.277], [2.822, 9.878, 22.891], [9.855, 7.31, 20.547], [6.318, 3.154, 24.277], [8.118, 3.277, 20.722], [1.071, 7.112, 24.651], [9.824, 8.406, 24.279], [4.371, 10.153, 19.125], [2.821, 1.906, 22.692], [2.398, 7.23, 16.508], [4.57, 0.492, 23.177], [4.568, 5.74, 23.17], [8.22, 10.066, 19.38], [6.324, 7.152, 22.688], [4.584, 5.976, 21.017], [8.067, 1.859, 24.648], [1.078, 10.018, 19.381], [10.057, 7.164, 16.704], [2.828, 2.199, 20.568], [8.072, 7.109, 24.644], [1.07, 5.745, 23.174], [6.314, 7.247, 20.631], [1.067, 4.306, 24.703], [2.72, 8.874, 19.03], [1.034, 3.326, 20.727], [5.188, 1.761, 15.101], [4.569, 4.3, 24.698], [1.18, 4.786, 19.278], [1.092, 6.038, 21.003], [9.827, 1.908, 22.693], [2.822, 8.404, 24.277], [8.621, 4.468, 16.59], [4.388, 10.246, 12.703], [7.43, 6.81, 15.742], [8.183, 0.785, 21.079], [8.069, 4.301, 24.699], [8.106, 5.945, 21.044], [9.823, 9.878, 22.89], [4.872, 0.653, 17.488], [6.444, 6.002, 19.092], [6.32, 4.626, 22.885], [2.838, 7.476, 20.54], [4.88, 8.235, 17.688], [4.572, 7.107, 24.644], [2.82, 7.155, 22.69], [9.831, 7.158, 22.691], [2.661, 0.859, 19.071], [8.07, 5.74, 23.172], [1.032, 8.555, 20.837], [2.818, 4.628, 22.888], [8.07, 0.49, 23.177], [4.573, 9.549, 24.702], [8.069, 9.55, 24.703], [1.073, 9.554, 24.707], [4.626, 4.695, 19.342], [1.764, 0.251, 13.472], [0.044, 2.374, 13.297], [2.904, 3.605, 19.049], [4.801, 7.117, 15.065], [8.115, 9.532, 17.353], [2.82, 6.113, 19.091], [10.184, 3.345, 16.871], [9.367, 9.137, 14.992], [4.15, 6.978, 16.725], [1.633, 0.858, 15.218], [0.996, 6.124, 16.092], [9.935, 8.683, 18.906], [9.295, 10.235, 12.72], [0.655, 9.87, 16.992], [5.032, 3.454, 14.581], [4.761, 8.503, 20.456], [7.967, 8.454, 20.527], [7.274, 8.575, 13.402], [8.367, 1.658, 14.835], [9.095, 1.51, 13.31], [6.388, 8.132, 14.927], [3.629, 4.037, 15.274], [9.703, 8.893, 16.781], [0.531, 1.979, 16.041], [6.411, 0.379, 19.367], [4.616, 5.373, 17.287]]}, "structure_after_r2SCAN": {"cell_angstrom": [10.5, 10.5, 30.0], "elements": "Si Si Si O O Si O Si O O O O O Si O Si O Si O O O Si O O Si O O O O O Si Si Si O Si Si O Si O O O O Si O Si O O O O O Si Si O O O Si Si O O O Si O O Si O O O O O O O O O O Hf O Hf Hf Hf O O Hf O O O O O O Hf Hf O Hf Hf O O Hf Hf O O Hf Hf Hf O O O Hf O Hf O Hf Hf O O O O O Hf O O Hf O O O O O O O O O O Hf O O O O O Hf O O Hf O O O Hf O O O O O O Ga O Mo Ga Ga O O O Mo O O O O Mo Ga O Mo O O O", "tags": "01111111100001010101110111110010001100111110011111000000000100001001011121112222112112211221212212122121211122121112112211112121121122212122222111111111111111111111111111", "positions_angstrom": [[6.223, 4.49, 6.662], [5.876, 4.367, 9.699], [8.254, 2.845, 10.598], [3.036, 1.874, 11.905], [1.49, 5.789, 14.245], [1.491, 5.48, 10.87], [1.051, 4.925, 9.41], [8.446, 5.305, 15.485], [0.302, 5.285, 11.945], [4.187, 0.811, 6.011], [7.568, 8.087, 6.113], [6.368, 3.982, 8.19], [7.666, 4.291, 5.914], [9.495, 8.799, 13.426], [9.73, 7.758, 7.594], [5.417, 9.899, 11.392], [4.166, 2.169, 8.205], [5.392, 0.347, 15.75], [9.373, 4.705, 7.848], [8.177, 2.283, 12.122], [3.572, 7.838, 9.259], [2.948, 0.226, 12.319], [4.89, 8.663, 6.466], [7.093, 4.417, 14.941], [10.655, 5.994, 13.382], [5.341, 5.89, 9.84], [9.39, 5.338, 14.165], [6.28, 9.689, 15.121], [3.679, 10.112, 8.304], [10.27, 10.38, 7.321], [7.444, 0.123, 9.471], [9.988, 9.17, 8.335], [6.169, 7.696, 6.922], [6.127, 0.39, 8.486], [5.145, 7.487, 9.612], [3.736, 3.311, 11.614], [9.416, 6.224, 5.564], [9.2, 7.764, 6.059], [9.708, 3.378, 10.194], [2.742, 4.575, 11.433], [1.702, 4.689, 17.102], [10.45, 7.576, 13.051], [2.18, 8.471, 9.994], [8.571, 9.499, 9.012], [10.389, 3.931, 8.861], [5.348, 8.333, 10.979], [8.062, 1.613, 9.574], [7.208, 4.069, 10.566], [1.722, 7.087, 10.741], [10.595, 3.386, 18.713], [9.216, 4.729, 6.218], [3.746, 9.859, 6.684], [6.428, 7.874, 8.545], [5.076, 3.48, 6.056], [2.205, 9.547, 6.144], [0.645, 10.102, 5.988], [0.906, 2.618, 6.319], [0.977, 9.071, 8.955], [0.717, 1.18, 5.516], [4.742, 3.384, 10.335], [3.995, 2.358, 6.585], [5.842, 6.102, 6.623], [2.51, 2.918, 6.193], [4.596, 0.791, 8.967], [4.614, 0.548, 10.514], [0.59, 2.769, 7.939], [10.373, 3.712, 5.642], [2.433, 9.672, 11.106], [10.183, 8.895, 5.293], [7.158, 3.475, 18.915], [6.957, 10.265, 11.008], [4.829, 3.585, 12.866], [10.68, 4.65, 22.81], [3.824, 0.412, 15.518], [8.902, 4.705, 19.203], [10.686, 0.763, 19.029], [1.931, 0.515, 23.102], [7.18, 8.423, 24.199], [3.676, 3.177, 24.202], [7.18, 9.897, 22.81], [5.472, 3.274, 20.778], [10.682, 2.181, 20.497], [7.18, 1.925, 22.617], [1.909, 0.795, 20.973], [10.66, 5.927, 19.062], [5.428, 1.88, 24.575], [1.93, 1.885, 24.575], [5.327, 0.775, 20.855], [7.161, 2.099, 20.475], [10.68, 3.179, 24.202], [3.681, 9.9, 22.816], [10.698, 7.329, 20.462], [7.177, 3.176, 24.201], [8.947, 3.303, 20.672], [1.93, 7.133, 24.575], [10.683, 8.428, 24.204], [5.219, 10.17, 18.999], [3.68, 1.927, 22.616], [3.099, 7.184, 16.44], [5.43, 0.513, 23.101], [5.428, 5.762, 23.095], [9.045, 10.103, 19.3], [7.183, 7.174, 22.613], [5.427, 6.01, 20.942], [8.926, 1.88, 24.573], [1.925, 10.047, 19.321], [10.765, 7.188, 16.503], [3.675, 2.215, 20.491], [8.931, 7.13, 24.568], [1.929, 5.766, 23.099], [7.167, 7.267, 20.557], [1.926, 4.327, 24.628], [3.555, 8.901, 18.963], [1.867, 3.345, 20.637], [5.969, 1.749, 14.891], [5.428, 4.321, 24.623], [2.025, 4.807, 19.198], [1.952, 6.063, 20.915], [10.686, 1.929, 22.618], [3.681, 8.426, 24.202], [9.206, 4.485, 16.702], [4.504, 10.179, 12.707], [7.963, 6.785, 15.884], [9.018, 0.798, 21.0], [8.928, 4.323, 24.624], [8.96, 5.979, 20.967], [10.682, 9.9, 22.815], [5.683, 0.556, 17.296], [7.28, 6.021, 19.028], [7.179, 4.647, 22.81], [3.691, 7.498, 20.46], [5.641, 8.226, 17.566], [5.431, 7.128, 24.568], [3.679, 7.177, 22.615], [10.69, 7.179, 22.616], [3.509, 0.884, 18.977], [8.929, 5.762, 23.097], [1.864, 8.579, 20.756], [3.677, 4.649, 22.813], [8.93, 0.512, 23.102], [5.432, 9.57, 24.626], [8.928, 9.572, 24.627], [1.932, 9.575, 24.632], [5.482, 4.708, 19.28], [1.96, 0.137, 13.581], [0.37, 2.413, 12.994], [3.748, 3.638, 18.988], [5.434, 7.029, 15.002], [8.862, 9.482, 17.318], [3.661, 6.161, 18.991], [10.846, 3.398, 16.844], [9.986, 9.242, 14.954], [4.861, 6.936, 16.691], [2.078, 0.746, 15.33], [1.719, 6.091, 15.975], [10.808, 8.713, 18.761], [9.73, 10.178, 12.584], [1.42, 9.955, 16.753], [5.59, 3.449, 14.53], [5.632, 8.526, 20.326], [8.825, 8.476, 20.416], [7.973, 8.343, 13.406], [8.967, 1.578, 14.777], [9.493, 1.465, 13.174], [7.019, 8.064, 14.908], [4.312, 3.86, 15.515], [10.449, 8.912, 16.691], [1.039, 2.088, 15.88], [7.25, 0.438, 19.243], [5.424, 5.357, 17.248]]}, "run_times": ["melt and quench of 2 cells with the learned potential PET-MAD, 64 runs (170 atoms): 2,516 to 6,238 s each on 4 vCPUs (AMD EPYC, Intel Xeon).", "r²SCAN relaxation, 128 runs (170 atoms): 104 to 777 s each on 16 vCPUs (AMD EPYC, Intel Xeon).", "HSE06 single point, 4 runs (170 atoms): 717 to 987 s each on 16 vCPUs (AMD EPYC, Intel Xeon)."]}